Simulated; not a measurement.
{"formula": "Cs2TeBr6", "space_group": "Fm-3m", "property": "spin–orbit splittings at the band edges", "method": {"name": "r²SCAN with spin–orbit coupling", "program": "dft", "known_error": "In our tests on 11 semiconductors with no atom heavier than tellurium, r²SCAN's split-off energies were typically 5% under the measured ones (in Carrier and Wei, arXiv:cond-mat/0403409), while its gaps are usually too narrow, and its spin splittings have had only one test against measurement (Sakano et al., arXiv:1205.3005)."}, "notes": ["The bands, and so the gap, were made self-consistent with spin–orbit coupling, with no atom moved.", "The crystal has an inversion, which with time reversal keeps every level twofold, so no band's spins are split.", "The remaining notes are on the crystal's structure and ground state.", "The gap of a halide in r²SCAN+rVV10 is typically 25 to 35% too narrow, by our tests."], "structure": {"cell": {"a": 10.866}, "sites": [["Cs", "8c", 0.25, 0.25, 0.25], ["Te", "4a", 0, 0, 0], ["Br", "24e", 0.2499, 0, 0]], "relaxed_in": "r²SCAN+rVV10", "starting_structure": "a measured one from the Crystallography Open Database"}, "values": {"r²SCAN_gap_without_the_coupling_eV": 2.12, "r²SCAN_gap_with_the_coupling_eV": 2.03, "valence_top_at": "W", "conduction_bottom_at": "L", "valence_spin_splitting_meV": 0, "valence_spin_splitting_coefficient_α_eV_Å": 0, "conduction_spin_splitting_meV": 0, "conduction_spin_splitting_coefficient_α_eV_Å": 0}, "measured": ["Measured: optical gap 2.68 eV (powder, UV-visible absorption).", "Measured: optical gap 1.9 eV (powder, absorption edge)."], "ground_state": {"method": "r²SCAN+rVV10", "program": "dft", "energy_above_hull_meV_per_atom": 0, "magnetic_order": "none"}, "notes_on_the_results": {"notes": ["Without the coupling, neither edge is a threefold level that lies clear of the other bands, so no split-off energy is given."]}, "run_times": {"this_property": ["r²SCAN single point, 2 runs (9 atoms): 5 s (3×3×3 k-mesh) and 6 s (5×5×5 k-mesh) on 4 vCPUs (AMD EPYC).", "r²SCAN single point with band energies, 2 runs (9 atoms, 3×3×3 k-mesh): 6 s (bands at 13 k-points) and 8 s (bands at 22 k-points) on 4 vCPUs (AMD EPYC).", "r²SCAN+SOC single point with band energies (9 atoms, 3×3×3 k-mesh, with a search for the band edges over many further k-points): 8 s on 16 vCPUs (AMD EPYC).", "Together these used 3.8 vCPU-minutes."]}}